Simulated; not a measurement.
{"formula": "K3Eu(BO3)2", "space_group": "Pnnm", "property": "refractive index and optical absorption", "method": {"name": "r²SCAN by independent particles, moved to HSE06's gap, without excitons, local fields, phonons or spin–orbit coupling", "program": "dft", "known_error": "We have no test on magnets, and in our tests on 54 other crystals with direct gaps over 1.2 eV, it missed the refractive index measured below the gap by 3% on average."}, "notes": ["Spin–orbit coupling, which is left out, splits a partly filled f shell, and may change the gap and this spectrum markedly.", "The onsets share the error of HSE06's gap. We have no test on trivalent europium, whose empty 4f level may set the gap, and in our tests on three chalcogenides of divalent europium, whose gaps start from 4f levels, HSE06 was 1 to 1.5 eV narrower than the measured gap.", "The remaining notes are on the crystal's structure and ground state.", "r²SCAN puts Eu's filled 4f levels too high, which narrows the gap of a compound of divalent Eu or closes it, and its volume can be 5% too small. It also binds trivalent Eu too weakly, by about 0.6 eV for each Eu atom beyond its usual error, in our test against measurement.", "Beside the open 4f shell of trivalent Ce, Eu or Yb, the gap in r²SCAN usually opens at the 4f levels, and was 4 to 8 times too narrow in our tests on five oxides.", "r²SCAN can choose the wrong magnetic order, or give one to a crystal that really has none."], "caution": "Some of these results are doubtful; see the notes after them.", "structure": {"cell": {"a": 6.854, "b": 9.497, "c": 5.596}, "sites": [["K", "2a", 0, 0, 0], ["K", "4g", 0.2298, 0.3317, 0], ["Eu", "2d", 0, 0.5, 0.5], ["B", "4g", 0.2375, 0.6656, 0], ["O", "4g", 0.2996, 0.804, 0], ["O", "8h", 0.2052, 0.5967, 0.2142]], "relaxed_in": "r²SCAN", "starting_structure": "a guess, made by putting other elements into another crystal's structure, and relaxing or resizing it with learned potentials"}, "values": {"refractive_index_at_long_wavelengths": 1.65, "electronic_permittivity": 2.73, "refractive_index_at_589_nm": 1.71, "refractive_index_at_589_nm_by_polarisation": {"along a": 1.64, "along b": 1.7, "along c": 1.77}, "birefringence_at_long_wavelengths": 0.08, "birefringence_at_589_nm": 0.123, "abbe_number": 10, "onset_of_direct_absorption_at_1_per_μm_eV": 2.89, "onset_above_band_gap_eV": 0.06, "onset_of_direct_absorption_at_10_per_μm_eV": 3.07, "direct_absorption_at_589_nm_per_μm": 0, "efficiency_of_an_ideal_solar_cell_0.5_μm_thick_by_direct_absorption_percent": 5.8}, "ground_state": {"method": "r²SCAN", "program": "dft", "energy_above_hull_meV_per_atom": 0, "magnetic_order": "ferromagnetic"}, "notes_on_the_results": {"notes": ["Every transition is moved up by 2.49 eV, which makes the least direct gap 2.84 eV, as in HSE06. That is also its band gap.", "The transition across r²SCAN's least direct gap, at Γ, is forbidden or nearly so: its Kane energy 2|p|²/m is under 0.01 eV. No transition at that point up to 3.0 eV higher has a mean Kane energy of 1 eV.", "Some polarisation reaches 1 per μm at 2.86 eV, and at 3.02 eV all of them do, a spread of 0.15 eV. By axis, it is first reached at 2.99 eV along a, 3.02 eV along b and 2.86 eV along c.", "Up to 10 eV, the mean ε₂, smoothed by 0.1 eV, has peaks of 1.6 at 3.3 eV and 0.32 at 4.4 eV.", "Sunlight (AM1.5G) offers 2.8 mA/cm² above the band gap of 2.84 eV, of which a film 500 nm thick on a mirror, with no reflection at its front, absorbs 2.5. With only the radiative loss of a perfect absorber with that gap, a film's efficiency would be 5.8%. That is as uncertain as the absorption near the edge.", "The shift exceeds the gap that it corrects, so the strength of the absorption near the edge is uncertain. Where that absorption is strong, the index is uncertain too, even at long wavelengths. In a magnet one shift for all transitions is crude, and those within an ion's own shell, which colour many such crystals, are missing. Local fields, which are strong in a molecule or a molecular ion, would lower the index most along its bonds, and can halve the birefringence. r²SCAN misplaces the f levels of Eu, so the transitions from or to them are unreliable.", "The remaining notes are on the crystal's structure and ground state.", "Its Eu has a moment of about 6 μB, which marks it as trivalent, or nearly so. The real trivalent ion has no moment in its ground state, since its orbital moment, which is left out here, cancels its spin. r²SCAN also puts its one empty majority-spin 4f level at or just above the Fermi level, which closes any real gap or makes it far too narrow."]}, "run_times": {"this_property": ["HSE06 single point with band energies (24 atoms, 24 k-points, bands at 6 k-points, spin-polarised): 1.9 min on 16 vCPUs (Intel Xeon).", "r²SCAN single point with independent-particle optics (24 atoms, 144 k-points, 72-point k-mesh for the optics, 192 bands, k·p interpolation between the k-points, spin-polarised): 1.7 min on 16 vCPUs (Intel Xeon).", "r²SCAN single point with independent-particle optics (24 atoms, 144 k-points, 1 k-point for the optics, 53 empty bands, spin-polarised): 5.0 min on 16 vCPUs (Intel Xeon).", "Together these used 2.3 vCPU-hours."]}}